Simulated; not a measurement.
{"formula": "KPt4Ge4", "space_group": "I422", "property": "electric field gradients and quadrupole couplings", "method": {"name": "r²SCAN", "program": "dft", "known_error": "These runs use's own PAW data, which differ from the ground state's."}, "notes": ["The gradients are for atoms at rest. Vzz is the tensor's principal value of largest size. A coupling is the size of eQVzz/h, for the isotope's tabulated quadrupole moment Q (Stone, IAEA, INDC(NDS)-0833, 2021).", "Spin–orbit coupling is left out, which can move the gradients at and beside Pt. In our tests it moved some heavy elements' by next to nothing, and Bi's in Bi₂Se₃ by over half.", "We haven't compared a gradient at Pt with measurement, so the known error doesn't cover it."], "caution": "Some of these results are doubtful; see the notes after them.", "values": {"sites": {"K": {"Vzz_1e21_V_per_m2": 2.58, "asymmetry": 0.0, "isotope": "39K", "quadrupole_coupling_size_MHz": 3.76, "highest_NQR_line_MHz": 1.88}, "Pt": {"Vzz_1e21_V_per_m2": 26.7, "asymmetry": 0.22, "Vzz_axis": "at right angles to c"}, "Ge": {"Vzz_1e21_V_per_m2": 6.19, "asymmetry": 0.46, "isotope": "73Ge", "quadrupole_coupling_size_MHz": 29.3, "highest_NQR_line_MHz": 4.8}}}, "structure": {"cell": {"a": 8.633, "c": 4.787}, "sites": [["K", "2a", 0, 0, 0], ["Pt", "8j", 0.1739, 0.6739, 0.25], ["Ge", "8j", 0.3816, 0.8816, 0.25]], "relaxed_in": "r²SCAN", "starting_structure": "a calculated one, made by putting other elements into a structure from the Materials Project or the Crystallography Open Database and relaxing it with the learned potential PET-OMat"}, "ground_state": {"method": "r²SCAN", "program": "dft", "energy_above_hull_meV_per_atom": 0, "magnetic_order": "none"}, "notes_on_the_results": {"notes": ["By Löwdin's projections in the DFT code, Pt's d orbitals hold 9.05 electrons, and dxy + dx²−y² − (dxz + dyz)/2 − dz² is −0.26, with z along the axis of Vzz. These counts move charge from anions to cations, so they compare only between sites with like neighbours, and to about 0.03 electron. A positive imbalance makes Vzz more positive, but uneven p orbitals, which aren't counted, often outweigh it.", "The gradient at Pt is what is left of large parts that cancel.", "At K and Ge, a coarser mesh of k-points may change the gradient by up to a quarter, or by 0.04 × 10²¹ V/m² where it is small.", "The remaining notes are on the crystal's structure and ground state.", "The crystal's relaxation began in space group I4 with 9 atoms in the primitive cell, and ended within 0.03 Å of the higher symmetry of space group I422."]}, "run_times": {"this_property": ["r²SCAN single point with electric field gradients (9 atoms, 2,592 k-points): 2.5 min on 4 vCPUs (Intel Xeon).", "r²SCAN single point with electric field gradients on a coarser k-mesh as a check (9 atoms, 1,215 k-points): 2.1 min on 4 vCPUs (Intel Xeon).", "r²SCAN single point (9 atoms, 648 k-points): 85 s on 4 vCPUs (Intel Xeon).", "Together these used 24 vCPU-minutes."]}}